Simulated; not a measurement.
{"formula": "TaRh2Pt", "space_group": "P4/mmm", "property": "electric field gradients and quadrupole couplings", "method": {"name": "r²SCAN", "program": "dft", "known_error": "These runs use's own PAW data, which differ from the ground state's."}, "notes": ["The gradients are for atoms at rest. Vzz is the tensor's principal value of largest size. A coupling is the size of eQVzz/h, for the isotope's tabulated quadrupole moment Q (Stone, IAEA, INDC(NDS)-0833, 2021).", "Spin–orbit coupling is left out, which can move the gradients at and beside Ta and Pt. In our tests it moved some heavy elements' by next to nothing, and Bi's in Bi₂Se₃ by over half.", "We haven't compared a gradient at Pt with measurement, so the known error doesn't cover it."], "caution": "Some of these results are doubtful; see the notes after them.", "structure": {"cell": {"a": 3.927, "c": 3.832}, "sites": [["Ta", "1a", 0, 0, 0], ["Rh", "2e", 0, 0.5, 0.5], ["Pt", "1c", 0.5, 0.5, 0]], "relaxed_in": "r²SCAN", "starting_structure": "a calculated one from the Open Quantum Materials Database"}, "values": {"sites": {"Ta": {"Vzz_1e21_V_per_m2": 0.94, "asymmetry": 0.0, "isotope": "181Ta", "quadrupole_coupling_size_MHz": 71.9, "highest_NQR_line_MHz": 15.4}, "Rh": {"Vzz_1e21_V_per_m2": -3.29, "asymmetry": 0.34}, "Pt": {"Vzz_1e21_V_per_m2": -5.19, "asymmetry": 0.0, "Vzz_axis": "along c"}}}, "ground_state": {"method": "r²SCAN", "program": "dft", "energy_above_hull_meV_per_atom": 0, "magnetic_order": "none"}, "notes_on_the_results": {"notes": ["By Löwdin's projections in the DFT code, Pt's d orbitals hold 8.84 electrons, and dxy + dx²−y² − (dxz + dyz)/2 − dz² is −0.03, with z along the axis of Vzz. These counts move charge from anions to cations, so they compare only between sites with like neighbours, and to about 0.03 electron. A positive imbalance makes Vzz more positive, but uneven p orbitals, which aren't counted, often outweigh it.", "The gradient at Pt is what is left of large parts that cancel.", "At Ta and Rh, a coarser mesh of k-points may change the gradient by up to a quarter, or by 0.04 × 10²¹ V/m² where it is small."]}, "run_times": {"this_property": ["r²SCAN single point with electric field gradients (4 atoms, 16,758 k-points): 93 s on 4 vCPUs (Intel Xeon).", "r²SCAN single point with electric field gradients on a coarser k-mesh as a check (4 atoms, 6,656 k-points): 2.0 min on 4 vCPUs (Intel Xeon).", "r²SCAN single point (4 atoms, 3,528 k-points): 22 s on 4 vCPUs (AMD EPYC).", "Together these used 16 vCPU-minutes."]}}